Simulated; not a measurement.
{"material": "3 layers of MoSe₂, stacked as AbA CaC AbA", "series": ["3 layers of MoSe₂: the stacking changes", "MoSe₂ in alternating (ABA) stacking: the number of layers changes"], "method": "Plane-wave PAW DFT in VASP, with static nuclei and a dipole correction, for a free-standing stack. It's relaxed in r²SCAN+rVV10 at 380 eV and 12×12 k-points, and again in each of rev-vdW-DF2, optB86b-vdW and LDA, on that method's own lattice. The lattice is the lone layer's. HSE06-D3(BJ) gives single points on the r²SCAN+rVV10 structures, at 350 eV and 9×9 k-points. Levels are generalised Kohn–Sham ones, on the mesh and the lines of symmetry, or for HSE06 on its mesh and at the main method's edges and valleys. Spin–orbit coupling is left out unless it's named, and starts with spin were tried in r²SCAN+rVV10. Each layer's type of structure is assumed, and it may never have been made in that form. The stacking is chosen, and keeps its threefold symmetry. It needn't be the lowest. The FFT grids are set by hand, so that compared runs share them, and VASP warns wherever one is under its accurate size.", "definitions": "A stacking's letters are its planes' sites from the bottom, with capitals for the anions and a space between layers. Two layers are parallel if the sites run the same way from the first plane of each to its second. The binding energy is against the layers alone on the same lattice, per area of one interface, and a spacing is between the facing planes of atoms. The potential's step is the electrostatic potential in the vacuum above less that below, and so is positive where the dipole points up. An electron's vacuum level is that much higher below than above. The polarisation is the dipole per area, which is ε₀ times the step. The moved electrons are those that cross the middle of a gap as the layers are put together.", "known_errors": ["Against measurements, r²SCAN+rVV10's mean absolute error, as a share of their mean, is 16% for the steps of BN's and four dichalcogenides' parallel stacks of 2 to 6 layers (chiefly Wang et al., arXiv:2108.07659, and Cao et al., arXiv:2407.20303; 14 values, mostly too low; 18% in changes between like cases, with 13 of 16 the right way; mark met); 0.3% for hexagonal layers' lattice constants, against their bulk crystals' (11 values, mostly too high; 2.2% in changes between like cases, with 53 of 53 the right way; mark met); 1.6% for the distances between layers' middles, against their bulk crystals' (13 values, mostly too high; 3.4% in changes between like cases, with 67 of 67 the right way; mark met). The marks are our own, and were set beforehand.", "r²SCAN+rVV10's steps are 10% off measured ones in bilayers and 20% in thicker stacks, for BN and dichalcogenides. It puts MoS₂'s above those of WS₂, MoSe₂ and WSe₂, where the one study of all four puts it lowest.", "The LDA has no long-range dispersion. Its binding energies in an early sample of bilayers differ from r²SCAN+rVV10's by 34% (144 cases, mostly below, and 50% at worst).", "Band edges and gaps weren't checked against measurements. These methods' gaps, HSE06's included, are usually under a free layer's quasiparticle gap."], "layers": [{"layer": "MoSe₂", "structure": "trigonal prismatic (H)", "r²SCAN+rVV10": {"own_lattice_constant_A": 3.302, "strain_percent": 0.0, "size_of_its_own_step_V": 0.0}}], "each_layer_against_the_one_below": ["parallel", "parallel"], "lattice_constant_A": {"r²SCAN+rVV10": 3.302, "rev-vdW-DF2": 3.294, "optB86b-vdW": 3.291, "LDA": 3.244}, "binding_energy_meV_per_A2": {"r²SCAN+rVV10": 21.54, "LDA": 12.95}, "spacings_from_the_bottom_A": {"r²SCAN+rVV10": [3.248, 3.248], "rev-vdW-DF2": [3.158, 3.158], "optB86b-vdW": [3.171, 3.171], "LDA": [3.043, 3.043]}, "potential's_step_mV": {"r²SCAN+rVV10": 0.0, "rev-vdW-DF2": 0.0, "optB86b-vdW": 0.0, "LDA": 0.0, "HSE06-D3(BJ)": 0.0}, "methods_agree_on_its_sign": "too small to tell", "polarisation_pC_per_m": {"r²SCAN+rVV10": 0.0, "rev-vdW-DF2": 0.0, "optB86b-vdW": 0.0, "LDA": 0.0, "HSE06-D3(BJ)": 0.0}, "rise_of_the_mean_potential_at_the_atoms_from_each_layer_to_the_next_mV": {"r²SCAN+rVV10": [54.2, -54.2], "rev-vdW-DF2": [61.0, -61.0], "rev-vdW-DF2 with spin–orbit coupling": [60.7, -60.7], "optB86b-vdW": [57.7, -57.7], "LDA": [78.3, -78.3], "HSE06": [52.9, -52.9]}, "electrons_moved_up_across_each_gap_1e12_per_cm2": {"r²SCAN+rVV10": [-1.6, 1.6]}, "gap_eV": {"r²SCAN+rVV10": 1.205, "rev-vdW-DF2": 1.018, "rev-vdW-DF2 with spin–orbit coupling": 0.995, "optB86b-vdW": 1.044, "LDA": 0.938, "HSE06": 1.627}, "valence_and_conduction_edges_against_the_vacuum_above_eV": {"r²SCAN+rVV10": [-5.305, -4.1], "rev-vdW-DF2": [-5.3, -4.282], "rev-vdW-DF2 with spin–orbit coupling": [-5.284, -4.289], "optB86b-vdW": [-5.265, -4.221], "LDA": [-5.26, -4.322], "HSE06": [-5.506, -3.879]}, "their_places": {"r²SCAN+rVV10": ["Γ, with 22%, 57% and 22% on the layers from the bottom", "0.56 of the way from Γ to K, with 22%, 56% and 22% on the layers from the bottom"], "rev-vdW-DF2 with spin–orbit coupling": ["Γ, with 21%, 57% and 21% on the layers from the bottom", "0.56 of the way from Γ to K, with 23%, 55% and 23% on the layers from the bottom"], "HSE06": ["Γ, with 22%, 57% and 22% on the layers from the bottom", "0.56 of the way from Γ to K, with 23%, 55% and 23% on the layers from the bottom"]}, "r²SCAN+rVV10_structure": {"cell_A": [[2.8598, -1.6511, 0.0], [2.8598, 1.6511, 0.0], [0.0, 0.0, 31.0]], "fractional_positions": {"Se": "0.0000 0.0000 0.2345; 0.0000 0.0000 0.3416; 0.6667 0.6667 0.4464; 0.6667 0.6667 0.5536; 0.0000 0.0000 0.6584; 0.0000 0.0000 0.7655", "Mo": "0.3333 0.3333 0.2881; 0.0000 0.0000 0.5000; 0.3333 0.3333 0.7119"}}, "run_times": ["r²SCAN+rVV10 relaxation in VASP, 3 runs (3 atoms): 43 to 107 s each on 8 vCPUs (AMD EPYC).", "r²SCAN+rVV10 relaxation in VASP (9 atoms): 259 s on 16 vCPUs (AMD EPYC).", "r²SCAN+rVV10 single point and bands in VASP (9 atoms): 232 s on 16 vCPUs (AMD EPYC).", "rev-vdW-DF2 relaxation in VASP, 3 runs (3 to 9 atoms): 34 to 284 s each on 8 vCPUs (AMD EPYC).", "rev-vdW-DF2 single point and bands in VASP (9 atoms): 94 s on 16 vCPUs (AMD EPYC).", "rev-vdW-DF2 single point and bands with spin–orbit coupling in VASP (9 atoms): 839 s on 32 vCPUs (AMD EPYC).", "optB86b-vdW relaxation in VASP, 3 runs (3 to 9 atoms): 41 to 294 s each on 8 vCPUs (AMD EPYC, Intel Xeon).", "optB86b-vdW single point and bands in VASP (9 atoms): 108 s on 16 vCPUs (AMD EPYC).", "LDA relaxation in VASP, 3 runs (3 to 9 atoms): 23 to 243 s each on 8 vCPUs (AMD EPYC, Intel Xeon).", "LDA single point and bands in VASP (9 atoms): 70 s on 16 vCPUs (Intel Xeon).", "r²SCAN+rVV10 single points with spin in VASP (9 atoms): 731 s on 16 vCPUs (Intel Xeon).", "r²SCAN+rVV10 single points of the layers, together and alone, in VASP (9 atoms): 314 s on 16 vCPUs (AMD EPYC).", "HSE06-D3(BJ) single point in VASP (9 atoms): 1,711 s on 32 vCPUs (AMD EPYC)."]}